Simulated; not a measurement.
{"formula": "Pd8GeSb2", "space_group": "Immm", "property": "relaxed structure and formation energy", "method": {"name": "r²SCAN", "program": "dft", "known_error": "On alloys and other crystals with few anions or none in our tests, it missed measured formation enthalpies by 0.05 eV per atom and volumes by 1.5% on average. Its competing phases and elements may have used any of our builds. Put on one zero, their energies agreed within 0.13 meV per atom in nine of ten, but about one magnetic run in fifty ended in another state."}, "notes": ["A learned potential took the relaxation's first steps, and DFT finished it. No distortion of lower symmetry was looked for, except any that an order of spins or orbitals brings, so the crystal may be unstable against one.", "The values with spin–orbit coupling rest on a further run, with no atom moved. All the others leave it out.", "The hull is built from a list of measured and predicted phases of these elements, in the same method. Most of those were relaxed by a learned potential and then loosely by DFT, which in a few left the potential's cell as it was.", "In our tests the cohesive energies of 22 transition metals missed by 0.4 eV per atom on average, and a compound carries its elements' errors in proportion.", "The states at the Fermi level are averaged over about 0.1 eV.", "A label such as Pd1 counts that element's sites, in the structure's order.", "The formation energy is relative to fcc Pd (ferromagnetic in r²SCAN, unlike the real metal; the moments lower that metal by about 10 meV per Pd atom), diamond Ge and rhombohedral Sb.", "Our list of phases has no other structure of this formula, so none was compared."], "structure": {"cell": {"a": 4.058, "b": 7.584, "c": 11.797}, "sites": [["Pd", "4g", 0, 0.3096, 0], ["Pd", "4i", 0, 0, 0.1271], ["Pd", "8l", 0, 0.2358, 0.3378], ["Ge", "2b", 0, 0.5, 0.5], ["Sb", "4j", 0.5, 0, 0.3136]], "relaxed_in": "r²SCAN", "before_relaxation": {"source": "a calculated one from the Alexandria database", "space_group": "Immm", "cell": {"a": 4.122, "b": 7.6, "c": 11.866}, "sites": [["Pd", "4g", 0, 0.3107, 0], ["Pd", "4i", 0, 0, 0.1273], ["Pd", "8l", 0, 0.2326, 0.3383], ["Ge", "2b", 0, 0.5, 0.5], ["Sb", "4j", 0.5, 0, 0.3117]]}}, "values": {"formation_energy_eV_per_atom": -0.397, "energy_above_hull_meV_per_atom": 59, "cohesive_energy_eV_per_atom": 4.19, "band_gap_eV": 0.0, "states_at_fermi_level_per_eV_per_atom": 0.32, "unenhanced_sommerfeld_coefficient_mJ_per_K2_per_mol_of_atoms": 0.76, "density_g_per_cm3": 10.68, "volume_Å3_per_atom": 16.51, "magnetic_order": "none", "formation_energy_with_spin_orbit_eV_per_atom": -0.39, "band_gap_with_spin_orbit_eV": 0.0, "states_at_fermi_level_with_spin_orbit_per_eV_per_atom": 0.32, "dimensions_of_bonding": 3, "is_polar": false, "nearest_neighbours_Å": {"Pd–Ge": 2.52, "Pd–Sb": 2.63}, "neighbours": {"Pd1": "2 Sb at 2.63 Å, 7 Pd (2 at 2.79, 4 at 2.81 and 1 at 2.89 Å) and 2 Ge at 3.10 Å", "Pd2": "2 Ge at 2.52 Å (107° apart), 9 Pd at 2.79 to 3.06 Å and 2 Sb at 2.99 Å", "Pd3": "3 Sb (1 at 2.68 and 2 at 2.72 Å), 1 Ge at 2.77 Å and 7 Pd at 2.81 to 3.06 Å", "Ge": "12 Pd (4 at 2.52, 4 at 2.77 and 4 at 3.10 Å) [distorted cuboctahedron]", "Sb": "10 Pd at 2.63 to 2.99 Å"}, "shortest_distances_of_other_pairs_Å": {"Ge–Sb": 3.7}, "lowest_mixture_of_other_formulas": [{"formula": "Pd20Sb7", "space_group": "R-3", "share_of_atoms": 0.701, "formation_energy_eV_per_atom": -0.439, "structure_is_from": "the Materials Project"}, {"formula": "Pd21Ge8", "space_group": "I4_1/a", "share_of_atoms": 0.151, "formation_energy_eV_per_atom": -0.468, "structure_is_from": "the Materials Project"}, {"formula": "Pd2Ge", "space_group": "P-62m", "share_of_atoms": 0.148, "formation_energy_eV_per_atom": -0.522, "structure_is_from": "the Materials Project"}], "energy_above_that_mixture_meV_per_atom": 59}, "notes_on_the_results": {"notes": ["No lower state came from starting with parallel spins."]}, "run_times": {"relaxation_and_ground_state": ["The learned potential PET-MAD, first guess at the structure, which DFT may not use (11 atoms): 15 s on 4 vCPUs (AMD EPYC).", "r²SCAN single point, 5 runs (11 atoms): from 8 s (189 k-points, light settings) to 36 s (189 k-points, spin-polarised, light settings) on 4 vCPUs (Intel Xeon), summing to 1.7 min.", "r²SCAN relaxation, 2 runs (11 atoms): 18 s (288 k-points, 6 steps) and 20 s (540 k-points, 5 steps) on 16 vCPUs.", "r²SCAN single point with band energies (11 atoms, 288 k-points, bands at 192 k-points): 22 s on 16 vCPUs (Intel Xeon).", "r²SCAN single point with density of states (11 atoms, 128 k-points, 1,024-point k-mesh for the density of states): 21 s on 16 vCPUs (Intel Xeon).", "r²SCAN+SOC single point with density of states (11 atoms, 128 k-points, 1,024-point k-mesh for the density of states): 39 s on 16 vCPUs (Intel Xeon).", "Together these used 40 vCPU-minutes."]}}